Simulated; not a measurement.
{"material": "amorphous Hf₄₀Zr₃₅Ta₂₅ oxide", "family": "amorphous high-κ oxides", "design": {"base": "Ta", "second": "Hf", "second_percent": 40, "third": "Zr", "third_percent": 35, "fourth": null, "fourth_percent": 0, "nitrogen": 0}, "nominal_atomic_percent": {"Hf": 12.8, "O": 68.0, "Ta": 8.0, "Zr": 11.2}, "method": "One cell of this glass, which learned potentials quenched from the melt and DFT then relaxed. One cell's values scatter about the glass's. Springs kept the hot anions from pairing. So fast a quench leaves more disorder than a real glass has, and the composition may really crystallise or unmix. VASP then calculated the cells in r²SCAN+rVV10 at one k-point, without spin. A cell counts as relaxed if no force is over 0.15 eV/Å. A learned potential proposes how the ions follow a strain or a field, and directions in which it slides are pinned. That can leave one cell's modulus a fifth too high. The moduli are Voigt's averages, an upper bound. Neighbours are counted within 1.32 times the cation's usual distance to its three nearest anions, and their means are over the cations. The mean bond length averages each kind of bond's median. The formation energy is from the elements' crystals and molecules, whose runs had their own cutoff and k-meshes, with no correction. The electrons' responses are plain r²SCAN's. The spectrum is of independent electrons on a finer mesh, with the empty bands raised by HSE06's shift. Tauc's line is fitted where α is 30,000 to 200,000 per cm, and no gap is given where it ends well below the cells' lowest transitions. The index is at 633 nm, from ε∞ in a finite field, with that spectrum's dispersion.", "check_against_measurements": {"summary": "Against measurements on dense films and bulk glasses of oxides and oxynitrides, this method's mean error, and its root-mean-square error in a change, were: density 1% low and 5% (45 cases); Young's modulus 18% low and 21% (29 cases); index 1% high and 3% (34 cases); dielectric constant κ 3% low and 37% (76 cases); Tauc gap 13% low and 23% (31 cases, and 1 with no value). Over amorphous materials of all sorts, they were 1% high and 2% for 50 bond lengths, and 1% high and 13% for 53 coordination numbers. No formation energy or thermal conductivity was compared.", "properties": {"density": {"bar": "met", "least_change_taken_as_resolved": "12%"}, "Young's modulus": {"bar": "missed, with an error in a change of 21% (23% among films), against a bar of 11% and 64% for predicting no change", "least_change_taken_as_resolved": "26%"}, "refractive index": {"bar": "missed, with an error in a change of 4.1% among films, against a bar of 3.5% and 19% for predicting no change", "least_change_taken_as_resolved": "7%"}, "dielectric constant κ": {"bar": "missed, with an error in a change of 37% (45% among films), against a bar of 15% and 90% for predicting no change", "least_change_taken_as_resolved": "57%"}, "Tauc gap": {"bar": "missed, with an error in a change of 23%, against a bar of 9% and 39% for predicting no change", "least_change_taken_as_resolved": "26%"}, "mean bond length": {"bar": "missed, with an error in a change of 2.7% among films, against a bar of 2% and 22% for predicting no change", "least_change_taken_as_resolved": "4%"}, "mean coordination number": {"bar": "missed, with an error in a change of 13% (15% among films), against a bar of 10% and 69% for predicting no change", "least_change_taken_as_resolved": "17%"}}}, "known_limit": "In the comparison with measurements, five of nine films with much La or Zr had a calculated κ of 1.6 to 1.8 times the measured one, though two of LaLuO₃ had a third too little. So a rise in κ that comes from adding either may not be real.", "atoms_in_the_cell": {"Hf": 13, "O": 68, "Ta": 8, "Zr": 11}, "density_g_per_cm3": 7.763, "youngs_modulus_gpa": 130.104, "mean_coordination": 6.5, "mean_bond_length_angstrom": 2.096, "formation_energy_ev_per_atom": -3.515, "static_dielectric_constant": 20.82, "refractive_index": 2.144, "tauc_gap_ev": 4.911, "bulk_modulus_gpa": 125.337, "shear_modulus_gpa": 49.022, "electronic_dielectric_constant": 4.439, "hse06_gap_between_levels_at_gamma_ev": 4.676, "failures": [], "structure_from_the_learned_potential": {"cubic_cell_side_angstrom": 10.799, "positions_angstrom": {"Hf": [[1.43, 10.014, 3.54], [9.546, 3.415, 0.233], [5.997, 3.346, 6.865], [10.231, 0.382, 9.761], [2.272, 5.305, 0.152], [9.917, 2.414, 4.413], [9.194, 0.301, 2.306], [6.399, 8.289, 6.335], [9.219, 8.037, 3.78], [1.78, 0.631, 6.738], [4.1, 1.345, 4.431], [6.511, 0.806, 10.623], [8.915, 5.961, 6.381]], "O": [[10.367, 6.393, 4.767], [3.672, 6.913, 0.546], [5.162, 2.052, 0.833], [1.423, 6.489, 1.758], [0.101, 0.811, 3.558], [4.742, 9.204, 7.048], [9.644, 4.753, 7.989], [2.439, 8.276, 4.323], [5.837, 0.705, 3.583], [6.153, 5.285, 0.599], [8.498, 10.072, 4.115], [7.122, 10.32, 6.814], [1.375, 4.444, 6.766], [8.299, 1.676, 3.454], [5.697, 1.661, 8.917], [2.64, 0.036, 4.928], [4.953, 7.279, 8.81], [7.653, 2.934, 7.837], [1.787, 4.034, 1.727], [8.531, 1.61, 5.903], [2.01, 5.861, 4.436], [4.413, 5.491, 3.316], [7.223, 5.607, 3.245], [8.253, 0.05, 9.691], [0.5, 4.518, 10.21], [5.964, 9.844, 9.348], [9.388, 4.029, 5.638], [5.944, 3.391, 4.743], [10.024, 2.324, 9.091], [2.998, 0.512, 2.456], [0.994, 7.16, 9.867], [3.768, 3.989, 0.148], [7.41, 10.664, 1.417], [0.073, 8.888, 4.721], [4.141, 4.551, 6.065], [3.441, 2.961, 3.555], [7.613, 8.169, 2.543], [9.964, 9.271, 8.799], [10.625, 7.071, 7.183], [7.027, 5.077, 6.275], [10.016, 1.309, 0.771], [2.071, 8.979, 1.868], [8.052, 7.473, 5.297], [2.341, 1.294, 0.121], [1.452, 9.317, 6.692], [0.761, 9.804, 10.744], [1.014, 0.226, 8.534], [9.869, 3.659, 2.334], [4.692, 10.005, 0.748], [2.872, 2.268, 5.954], [5.516, 1.318, 6.114], [9.777, 6.675, 2.289], [4.776, 8.145, 2.607], [8.765, 5.156, 0.221], [6.163, 9.429, 4.683], [3.073, 9.218, 9.791], [10.29, 9.335, 2.293], [5.214, 6.783, 5.719], [3.472, 0.577, 7.801], [2.303, 6.995, 7.122], [2.722, 5.301, 8.946], [5.283, 4.423, 8.44], [0.848, 3.54, 4.224], [7.59, 2.627, 10.758], [7.704, 7.553, 7.831], [0.11, 1.857, 6.372], [9.07, 7.843, 0.055], [6.563, 7.939, 0.129]], "Ta": [[2.718, 10.347, 0.595], [2.396, 3.995, 5.305], [1.157, 7.477, 5.59], [9.425, 2.883, 7.324], [5.893, 5.261, 4.468], [4.749, 8.173, 10.409], [7.252, 0.419, 5.012], [5.247, 0.062, 7.751]], "Zr": [[8.018, 8.768, 9.378], [4.069, 5.986, 7.567], [5.748, 3.735, 10.378], [0.33, 5.091, 2.937], [1.153, 8.888, 8.621], [0.102, 7.934, 0.867], [0.728, 5.574, 8.387], [3.235, 7.031, 2.86], [6.12, 9.516, 2.636], [3.234, 2.548, 1.524], [7.666, 6.424, 1.28]]}}, "structure_relaxed_by_dft": {"cubic_cell_side_angstrom": 10.782, "positions_angstrom": {"Hf": [[1.409, 9.996, 3.536], [9.546, 3.394, 0.231], [5.975, 3.327, 6.849], [10.234, 0.372, 9.747], [2.259, 5.306, 0.154], [9.891, 2.422, 4.412], [9.182, 0.3, 2.309], [6.389, 8.277, 6.318], [9.204, 8.031, 3.783], [1.783, 0.64, 6.728], [4.089, 1.345, 4.409], [6.506, 0.807, 10.602], [8.886, 5.96, 6.386]], "O": [[10.355, 6.399, 4.769], [3.666, 6.908, 0.549], [5.152, 2.042, 0.816], [1.416, 6.479, 1.761], [0.087, 0.819, 3.553], [4.717, 9.188, 7.01], [9.617, 4.749, 7.986], [2.425, 8.277, 4.314], [5.819, 0.702, 3.558], [6.153, 5.309, 0.553], [8.489, 10.049, 4.104], [7.12, 10.289, 6.809], [1.391, 4.431, 6.763], [8.26, 1.661, 3.464], [5.692, 1.659, 8.889], [2.614, 0.051, 4.912], [4.97, 7.27, 8.778], [7.631, 2.934, 7.836], [1.756, 4.023, 1.719], [8.51, 1.612, 5.908], [2.014, 5.861, 4.451], [4.392, 5.465, 3.301], [7.206, 5.588, 3.228], [8.25, 0.047, 9.679], [0.5, 4.493, 10.18], [5.949, 9.826, 9.331], [9.367, 4.038, 5.632], [5.912, 3.361, 4.728], [10.009, 2.315, 9.085], [3.005, 0.513, 2.447], [1.007, 7.13, 9.867], [3.775, 4.007, 0.172], [7.407, 10.646, 1.404], [0.063, 8.896, 4.724], [4.15, 4.55, 6.05], [3.409, 2.964, 3.548], [7.604, 8.153, 2.548], [9.964, 9.245, 8.793], [10.599, 7.059, 7.179], [7.0, 5.05, 6.26], [10.01, 1.298, 0.775], [2.069, 8.965, 1.872], [8.024, 7.447, 5.283], [2.317, 1.297, 0.122], [1.451, 9.306, 6.669], [0.777, 9.778, 10.727], [1.019, 0.212, 8.511], [9.845, 3.634, 2.356], [4.686, 9.978, 0.752], [2.886, 2.266, 5.947], [5.506, 1.296, 6.09], [9.763, 6.669, 2.293], [4.772, 8.127, 2.618], [8.779, 5.136, 0.245], [6.162, 9.423, 4.672], [3.08, 9.2, 9.766], [10.275, 9.325, 2.289], [5.208, 6.773, 5.688], [3.47, 0.584, 7.795], [2.287, 7.007, 7.146], [2.724, 5.287, 8.945], [5.269, 4.415, 8.421], [0.838, 3.543, 4.234], [7.582, 2.624, 10.736], [7.698, 7.521, 7.81], [0.103, 1.858, 6.361], [9.057, 7.822, 0.053], [6.561, 7.952, 0.141]], "Ta": [[2.713, 10.329, 0.6], [2.406, 3.988, 5.277], [1.154, 7.478, 5.589], [9.404, 2.884, 7.323], [5.875, 5.243, 4.46], [4.75, 8.161, 10.387], [7.239, 0.43, 4.987], [5.246, 0.056, 7.726]], "Zr": [[8.016, 8.757, 9.353], [4.06, 5.965, 7.571], [5.744, 3.731, 10.349], [0.312, 5.087, 2.937], [1.177, 8.855, 8.601], [0.1, 7.917, 0.862], [0.729, 5.555, 8.368], [3.227, 7.027, 2.86], [6.115, 9.503, 2.616], [3.217, 2.554, 1.506], [7.658, 6.417, 1.275]]}}, "run_times": ["melt and quench on the learned potential PET-MAD-S 1.6 (with VASP's single points, to correct its pressure), 6 runs (97 to 103 atoms): 5,312 to 8,362 s each on 4 vCPUs (AMD EPYC).", "r²SCAN+rVV10 relaxation in VASP, 6 runs (97 to 103 atoms): 232 to 1,437 s each on 16 vCPUs (AMD EPYC, Intel Xeon).", "r²SCAN response to a field in VASP, 4 runs (97 to 100 atoms): 1,029 to 2,185 s each on 16 vCPUs (AMD EPYC, Intel Xeon).", "r²SCAN+rVV10 force constants in VASP, 4 runs (97 to 100 atoms): 465 to 872 s each on 16 vCPUs (AMD EPYC, Intel Xeon).", "r²SCAN+rVV10 elastic constants in VASP, 6 runs (97 to 103 atoms): 553 to 1,453 s each on 16 vCPUs (AMD EPYC, Intel Xeon).", "HSE06 levels in VASP, 4 runs (97 to 100 atoms): 178 to 417 s each on 16 vCPUs (AMD EPYC).", "r²SCAN optical spectrum in VASP, 4 runs (97 to 100 atoms): 397 to 1,234 s each on 16 vCPUs (AMD EPYC)."]}